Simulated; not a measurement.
{"formula": "C12H22Er2O23", "space_group": "P1", "property": "relaxed structure and formation energy", "method": {"name": "r²SCAN+rVV10", "program": "our DFT code", "known_error": "On molecular and organic crystals with hydrogen in our tests, none with a Hubbard U, it put 14 formation energies 0.1 eV per atom below their measured enthalpies, and made volumes 5% too small, on average. Its competing phases and elements may have used one too. Put on one zero, their energies agreed within 0.13 meV per atom in nine of ten, but about one magnetic run in fifty ended in another state."}, "notes": ["The hull is built from a list of measured and predicted phases of these elements, in the same method. Most of those were relaxed by a learned potential and then loosely by DFT, which in a few left the potential's cell as it was.", "The formation energy leaves out zero-point energy, which matters with so much hydrogen.", "An organic compound can lie far above the hull and still keep, since its bonds change only over high barriers.", "The groups are judged by their atoms' distances, and leave out bonds to metals.", "A label such as Er1 counts that element's sites, in the structure's order.", "Our list of phases has no other structure of this formula, so none was compared.", "Er is calculated as trivalent, with its 4f electrons held in the core, so their moment and levels are left out. Its PAW file is pslibrary's, regenerated with an added f projector that was set by agreement with VASP.", "Holding 4f in the core leaves false steps in formation energy from one lanthanide to the next. In our tests against measurement, and relative to La₂O₃, the sesquioxides in plain r²SCAN are bound too weakly by 0.4 eV for each Pr, 0.25 for Nd and 0.1 for Sm, and too strongly by up to 0.1 for Tb to Er and 0.2 for Tm. Gd's and Lu's, with 4f in the valence, are 0.15 and 0.2 too weak on that scale. The steps are smaller in alloys. The energy above the hull mostly cancels these steps. A frozen 4f shell overstates the lanthanides' contraction. In our r²SCAN tests against measured cells, insulators' volumes were typically 2% too large with Pr or Nd and 1 to 2% too small with Dy to Tm, against 0.5% too large with Y, La or Lu.", "The gap in r²SCAN+rVV10 is usually too narrow, but the 4f levels that are left out, above all Pr's and Tb's, can really lie inside a wide gap, and make the real one narrower still."], "structure": {"cell": {"a": 5.925, "b": 7.285, "c": 12.824, "alpha": 102.27, "beta": 101, "gamma": 91.17}, "sites": [["Er", "1a", 0.0026, 0.005, -0.0035], ["Er", "1a", 0.0387, 0.6332, 0.3601], ["H", "1a", -0.0712, 0.4041, 0.7618], ["H", "1a", 0.218, 0.663, 0.8968], ["H", "1a", 0.1688, 0.0529, 0.4369], ["H", "1a", 0.1973, 0.0479, 0.7483], ["H", "1a", 0.2951, 0.1766, 0.6148], ["H", "1a", 0.2193, 0.822, 0.1622], ["H", "1a", 0.2882, 0.351, 0.5554], ["H", "1a", 0.4141, 0.8339, 0.9518], ["H", "1a", 0.3737, 0.7743, 0.7452], ["H", "1a", 0.5014, 0.1045, 0.4125], ["H", "1a", 0.5263, 0.1453, 0.2395], ["H", "1a", 0.5248, 0.5843, 0.1156], ["H", "1a", 0.5731, 0.4307, 0.94], ["H", "1a", 0.6182, 0.5122, 0.3996], ["H", "1a", 0.7371, 0.213, 0.6157], ["H", "1a", 0.659, 0.7008, 0.6304], ["H", "1a", 0.8321, 0.3252, 0.191], ["H", "1a", 0.8045, 0.9275, 0.5665], ["H", "1a", 0.9657, 0.288, 0.5942], ["H", "1a", 0.7719, 0.4328, 0.4943], ["H", "1a", 0.8771, 0.5846, 0.8387], ["H", "1a", 0.922, 0.3682, 0.9284], ["C", "1a", 0.1749, 0.2043, 0.2474], ["C", "1a", 0.2223, 0.7554, 0.5787], ["C", "1a", 0.3676, 0.0684, 0.2421], ["C", "1a", 0.3855, 0.8547, 0.683], ["C", "1a", 0.4014, 0.9945, 0.3474], ["C", "1a", 0.5152, 0.1911, 0.0052], ["C", "1a", 0.5335, 0.8162, 0.3432], ["C", "1a", 0.6323, 0.8485, 0.6641], ["C", "1a", 0.66, 0.3662, 0.0053], ["C", "1a", 0.6855, 0.5134, 0.1135], ["C", "1a", 0.7959, 0.9046, 0.774], ["C", "1a", 0.8779, 0.6547, 0.1135], ["O", "1a", -0.0012, 0.1629, 0.1709], ["O", "1a", 0.056, 0.6686, 0.188], ["O", "1a", 0.0527, 0.837, 0.5377], ["O", "1a", 0.1851, 0.9558, 0.3728], ["O", "1a", 0.1954, 0.3432, 0.3249], ["O", "1a", 0.2163, 0.2288, 0.554], ["O", "1a", 0.2521, 0.7985, 0.9178], ["O", "1a", 0.2652, 0.5934, 0.5318], ["O", "1a", 0.3071, 0.2086, 0.0091], ["O", "1a", 0.3082, 0.9261, 0.1452], ["O", "1a", 0.3401, 0.0449, 0.72], ["O", "1a", 0.4269, 0.6724, 0.3541], ["O", "1a", 0.6165, 0.0408, 0.0009], ["O", "1a", 0.6598, 0.9615, 0.5901], ["O", "1a", 0.7399, 0.4381, 0.2076], ["O", "1a", 0.7385, 0.8243, 0.3319], ["O", "1a", 0.7742, 0.8034, 0.8409], ["O", "1a", 0.772, 0.4709, 0.4258], ["O", "1a", 0.8216, 0.3307, 0.6171], ["O", "1a", 0.8551, 0.7421, 0.0391], ["O", "1a", 0.8785, 0.3104, 0.9867], ["O", "1a", 0.9401, 0.0435, 0.799], ["O", "1a", 0.9713, 0.4752, 0.8377]], "relaxed_in": "r²SCAN+rVV10", "before_relaxation": {"source": "a measured one from the Crystallography Open Database", "space_group": "P1", "cell": {"a": 5.956, "b": 7.372, "c": 13.177, "alpha": 102.92, "beta": 101.64, "gamma": 90.78}, "sites": [["Er", "1a", 0, 0, 0], ["Er", "1a", 0.0407, 0.6386, 0.358], ["H", "1a", 0.0211, 0.3912, 0.7926], ["H", "1a", 0.1772, 0.684, 0.8986], ["H", "1a", 0.1867, 0.0235, 0.435], ["H", "1a", 0.224, 0.039, 0.7446], ["H", "1a", 0.2602, 0.1802, 0.6045], ["H", "1a", 0.2607, 0.8288, 0.1662], ["H", "1a", 0.336, 0.3151, 0.5567], ["H", "1a", 0.3626, 0.7703, 0.9758], ["H", "1a", 0.3731, 0.7771, 0.7362], ["H", "1a", 0.4921, 0.0982, 0.409], ["H", "1a", 0.5143, 0.139, 0.2446], ["H", "1a", 0.532, 0.5741, 0.1125], ["H", "1a", 0.571, 0.4165, 0.9458], ["H", "1a", 0.6632, 0.5439, 0.423], ["H", "1a", 0.6722, 0.33, 0.6123], ["H", "1a", 0.6718, 0.717, 0.6362], ["H", "1a", 0.7864, 0.3304, 0.1869], ["H", "1a", 0.7903, 0.928, 0.5749], ["H", "1a", 0.8302, 0.2097, 0.584], ["H", "1a", 0.8298, 0.4445, 0.4789], ["H", "1a", 0.8406, 0.4996, 0.8058], ["H", "1a", 0.8762, 0.3177, 0.926], ["C", "1a", 0.1779, 0.2085, 0.2473], ["C", "1a", 0.2324, 0.7627, 0.5762], ["C", "1a", 0.3688, 0.071, 0.2458], ["C", "1a", 0.3915, 0.8499, 0.6826], ["C", "1a", 0.4044, 0.9984, 0.3491], ["C", "1a", 0.5114, 0.1904, 0.0076], ["C", "1a", 0.5356, 0.8243, 0.3432], ["C", "1a", 0.6414, 0.8482, 0.6682], ["C", "1a", 0.6495, 0.3622, 0.0056], ["C", "1a", 0.6786, 0.5097, 0.1113], ["C", "1a", 0.8003, 0.9084, 0.7796], ["C", "1a", 0.8696, 0.6533, 0.1132], ["O", "1a", 0.0038, 0.1667, 0.1714], ["O", "1a", 0.045, 0.6731, 0.1873], ["O", "1a", 0.0638, 0.8392, 0.5376], ["O", "1a", 0.1842, 0.9628, 0.3718], ["O", "1a", 0.1986, 0.3461, 0.3234], ["O", "1a", 0.2255, 0.2406, 0.5562], ["O", "1a", 0.252, 0.7879, 0.9278], ["O", "1a", 0.277, 0.6002, 0.5274], ["O", "1a", 0.303, 0.204, 0.0105], ["O", "1a", 0.3082, 0.9257, 0.1501], ["O", "1a", 0.3448, 0.0359, 0.7193], ["O", "1a", 0.4277, 0.6762, 0.3495], ["O", "1a", 0.6152, 0.0423, 0.006], ["O", "1a", 0.6682, 0.9567, 0.5973], ["O", "1a", 0.7368, 0.4381, 0.2043], ["O", "1a", 0.738, 0.8304, 0.3345], ["O", "1a", 0.7692, 0.8075, 0.8428], ["O", "1a", 0.7747, 0.4736, 0.4203], ["O", "1a", 0.8123, 0.3245, 0.6076], ["O", "1a", 0.844, 0.7363, 0.0385], ["O", "1a", 0.8708, 0.306, 0.9882], ["O", "1a", 0.941, 0.0352, 0.8024], ["O", "1a", 0.9634, 0.4636, 0.839]]}}, "values": {"formation_energy_eV_per_atom": -1.196, "energy_above_hull_meV_per_atom": 96, "band_gap_eV": 5.11, "gap_is_direct": true, "least_direct_gap_eV": 5.11, "density_g_per_cm3": 2.72, "volume_Å3_per_atom": 8.98, "magnetic_order_without_4f_moments": "none", "covalent_groups_of_non_metals_per_formula_unit": {"H2O": 5, "C4H4O6": 3}, "dimensions_of_bonding": 3, "is_polar": true, "nearest_neighbours_Å": {"H–O": 0.97, "H–C": 1.09, "C–O": 1.24, "Er–O": 2.27}, "neighbours": {"Er1 and Er2": "9 O at 2.27 to 2.57 Å", "H1, H2, H4, H5, H7, H8, H14, H15 and H20": "1 O at 0.97 to 0.99 Å, facing 1 O at 1.75 to 1.91 Å (O–H···O 141 to 178°)", "H3, H6, H17, H18, H19, H21 and H22": "1 O at 0.98 to 1.00 Å, facing 1 O at 1.57 to 1.73 Å (O–H···O 165 to 176°)", "H9, H10, H11, H12, H13 and H16": "1 C at 1.09 to 1.10 Å", "C1, C2, C6, C7, C11 and C12": "2 O at 1.24 to 1.27 Å (121 to 126° apart) and 1 C at 1.52 to 1.53 Å", "C3, C4, C5, C8, C9 and C10": "1 H at 1.09 to 1.10 Å, 1 O at 1.41 to 1.42 Å and 2 C at 1.52 to 1.54 Å", "O1, O2, O3, O5, O8, O9, O12, O13, O16, O17 and O20": "1 C at 1.24 to 1.27 Å and 1 Er at 2.27 to 2.43 Å", "O4, O10, O15 and O21": "1 H at 0.99 to 1.00 Å, 1 C at 1.41 to 1.42 Å and 1 Er at 2.38 to 2.54 Å", "O6, O19 and O23": "2 H at 0.97 to 0.99 Å (103 to 111° apart)", "O7 and O18": "2 H at 0.97 to 0.99 Å (109 to 113° apart) and 1 Er at 2.34 Å", "O11 and O14": "1 H at 0.98 Å and 1 C at 1.41 Å", "O22": "1 C at 1.26 Å and 1 Er at 2.57 Å"}, "shortest_distances_of_other_pairs_Å": {"Er–C": 2.75}, "lowest_mixture_of_other_formulas": [{"formula": "H2O", "space_group": "R-3", "share_of_atoms": 0.559, "formation_energy_eV_per_atom": -1.067, "structure_is_from": "the Materials Project"}, {"formula": "Er2(CO3)3", "space_group": "I2_13", "share_of_atoms": 0.237, "formation_energy_eV_per_atom": -2.482, "structure_is_by_analogy": true}, {"formula": "C", "share_of_atoms": 0.127}, {"formula": "CO2", "space_group": "Pa-3", "share_of_atoms": 0.076, "formation_energy_eV_per_atom": -1.384, "structure_is_from": "the Materials Project"}], "energy_above_that_mixture_meV_per_atom": 96}, "measured": ["The calculation began from the structure of COD 7100512 (Chemical Communications, 2005, doi:10.1039/b508574h)."], "notes_on_the_results": {"notes": ["DFT reaches this structure both by itself and after a learned potential has taken the relaxation's first steps. No distortion of lower symmetry was looked for, except any that an order of spins or orbitals brings, so the crystal may be unstable against one.", "The formation energy is relative to hcp Er (taken without spin, though weak 5d moments would lower it by about 20 meV per atom), H₂ molecules, graphite and O₂ molecules.", "No moments survive from a start with parallel spins.", "The band gap is direct, at the zone-boundary point k = (0.5, 0, 0). The valence bands are as high at a point near k = (0.22, −0.22, 0.22), to within 0.01 eV. Here k is in the reciprocal axes of the conventional cell."]}, "run_times": {"relaxation_and_ground_state": ["The learned potential PET-OMat, first guess at the structure, which DFT may not use (59 atoms): 41 s on 4 vCPUs (AMD EPYC).", "Our DFT code, r²SCAN+rVV10 single point, 2 runs (59 atoms, spin-polarised): 28 s (18 k-points) and 33 s (24 k-points) on 16 vCPUs (AMD EPYC).", "Our DFT code, r²SCAN+rVV10 relaxation, 3 runs (59 atoms): from 46 s (18 k-points, 10 steps) to 65 s (90 k-points, 2 steps) on 16 vCPUs (AMD EPYC), summing to 2.8 min.", "Our DFT code, r²SCAN+rVV10 single point with band energies, 2 runs (59 atoms, 24 k-points): 34 s (bands at 23 k-points) and 66 s (bands at 105 k-points) on 16 vCPUs (AMD EPYC).", "Together these used 91 vCPU-minutes."]}}